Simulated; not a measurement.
{"step": "HBr* → Br* + H*", "face": "tetragonal WSi₂(112)", "about": "Part of a network of reactions for the thermal atomic layer deposition of WSi2 on itself. The slab was cut from the crystal at rev-vdW-DF2's lattice (a = 3.226, c = 7.858 Å), and is 8.4 Å thick, with its lowest 57% of atoms held and Si outermost. In rev-vdW-DF2 it had the lowest surface energy of 19 endings of 9 low-index faces that aren't polar, each in its smallest cell, at chemical potentials midway between those of the film's equilibria with its two neighbouring solids. In rev-vdW-DF2's tests of this slab with Cl, CO and an adatom, a finer k-mesh than the energies' moved an energy of adsorption by up to 0.005 eV (0.3%), a wider cell (where the site was the same) by 0.04 eV (2.4%), and more held layers by 0.09 eV (5.5%), where the percentages are of those energies' mean size. Its outer atoms shift off their symmetric places, in patterns that lie within 0.02 eV a cell of one another. The film is taken to be this form of the crystal, though it may grow in another, or be amorphous.", "method": "Plane-wave PAW DFT in our DFT code. rev-vdW-DF2 made the structures and vibrations, from starts that learned potentials proposed, and r²SCAN+rVV10, optB88-vdW and RPBE are single points on those structures. optB88-vdW is close kin to rev-vdW-DF2, so their agreement shows little, and RPBE has no dispersion, so it binds large fragments too weakly. A star marks what is adsorbed. Each fragment is alone in its cell on a clean face, where a film that grows is crowded and rough. Energies are electronic, with no zero-point energy unless they say so. The slab is W24Si60, with its lowest 48 atoms held, in a cell of 1.24 nm² by 25 Å, with a dipole correction. Its k-mesh is 2×2 shifted for structures and 3×3 for energies, which are extrapolated from a Gaussian smearing of 0.2 eV. Each energy had a search for lower electronic states. rev-vdW-DF2's also tested for a magnet, and the other methods have spin only where it found one. Wavenumbers are with the slab held still, so by the reduced mass the stretch of a bond to one of its atoms is too low, by up to about half where that atom is much the lighter. Reactants and products are each at their lowest found, and apart, from runs that aren't among those timed here. Free molecules and solids were relaxed in rev-vdW-DF2 too, in cells and meshes of their own, and each method has one cutoff for them and the slab. Atoms count as bonded within 1.22 times the sum of their covalent radii plus 0.1 Å, and hollows of different stacking aren't told apart.", "search": "The learned potential PET-MAD began 18 scans and 40 guesses with the bonds half made, and refined the lowest, which it also tried at 24 other places. Another learned potential climbed from 32 copies of the lowest tops. DFT tried 4 of the lowest paths, and a lower one may exist. Moves between sites and conformers are taken to be faster than the step. One calculator jumped between all these structures, which is the likely cause of any warning on its trajectory's energy.", "known_errors": ["Against 15 barriers of small molecules on Ru, Rh, Ir and NiAl, derived from measurements (three are those of functionals that match molecular beams, one of them RPBE), the mean absolute error was 0.41 eV (46% of the mean size) in rev-vdW-DF2, 0.50 (55%) in r²SCAN+rVV10, 0.35 (39%) in optB88-vdW and 0.16 (18%) in RPBE. On average rev-vdW-DF2 put the 7 from the gas 0.56 eV (77%) too low, the 5 splittings on the surface 0.29 eV (31%) too low and the 3 recombinations 0.28 eV (22%) too high. In rev-vdW-DF2, 29 differences between them of over 0.2 eV (0.87 on average) were 58% off, and 86% had the right sign. So rev-vdW-DF2 missed our pass mark (0.2 eV and 25%, with differences under 50% off and 85% right in sign). RPBE met it. Trends between faces are barely tested. No measured case had a halogen, a precursor or a large ligand, or was on Mo or a silicide.", "A random 162 steps were searched again on PET-MAD alone, about three times as hard and from another seed. In rev-vdW-DF2 its top was over 0.1 eV lower (about 14% of a typical barrier) in 24, and that much higher in 11. Only 10 of the lower ones were converged saddles that lead to the products, and those were at most 0.5 eV lower.", "As a test of the program alone, VASP made r²SCAN+rVV10 single points on the same structures for 1099 steps of smaller fragments without spin. Its barriers differed from our DFT code's by a mean 0.004 eV (0.6% of their mean size), and by at most 0.03."], "outcome": "The top is a saddle that was converged on DFT's forces, with a negative curvature along its mode. DFT relaxations from its two sides gave the structures before and after it. Those could stop at 0.05 eV/Å, so either may be a shelf and no true minimum.", "top_above_the_reactants_eV": {"rev-vdW-DF2": 0.0, "r²SCAN+rVV10": 0.01, "optB88-vdW": 0.01, "RPBE": 0.04, "range": "0.04 eV, of values near zero (0.01 eV without RPBE)"}, "top_above_the_free_molecule_eV": {"rev-vdW-DF2": -0.3, "r²SCAN+rVV10": -0.3, "optB88-vdW": -0.33, "RPBE": 0.06, "range": "0.39 eV, 158% of their mean size (0.03 eV without RPBE)", "signs": "differ, but only by RPBE's"}, "reaction_energy_eV": {"rev-vdW-DF2": -1.87, "r²SCAN+rVV10": -2.1, "optB88-vdW": -1.9, "RPBE": -1.88, "range": "0.23 eV, 12% of their mean size (0.23 eV without RPBE)", "signs": "agree"}, "rates": {"about": "By transition-state theory, at kT/h over the highest in free energy of the top and the two sides, with no tunnelling, diffusion or count of equivalent paths. Where two fragments meet, a constant is per site, and is to be multiplied by both coverages. The adsorbate's atoms vibrate harmonically on a rigid slab, with imaginary modes and those under 50 cm⁻¹ raised to that, which understates the entropy of what is loosely bound.", "°C": [200, 300, 400], "forward": {"rev-vdW-DF2_zero_point_change_to_the_top_eV": -0.04, "rev-vdW-DF2_prefactor_over_the_top_at_300_°C_per_s": "7.8e+11", "log10_rate_constant_per_s": {"rev-vdW-DF2": [12.3, 12.2, 12.2], "r²SCAN+rVV10": [12.2, 12.1, 12.1], "optB88-vdW": [12.3, 12.2, 12.2], "RPBE": [12.0, 12.0, 11.9], "range": [0.3, 0.2, 0.3], "range_without_RPBE": [0.1, 0.1, 0.1]}}, "backward": {"rev-vdW-DF2_zero_point_change_to_the_top_eV": -0.08, "rev-vdW-DF2_prefactor_over_the_top_at_300_°C_per_s": "4.9e+12", "log10_rate_constant_per_s": {"rev-vdW-DF2": [-6.5, -3.1, -0.7], "r²SCAN+rVV10": [-9.0, -5.2, -2.5], "optB88-vdW": [-6.8, -3.4, -1.0], "RPBE": [-6.9, -3.5, -1.0], "range": [2.5, 2.1, 1.8], "range_without_RPBE": [2.5, 2.1, 1.8]}}, "from_the_gas": {"about": "Of an ideal gas that is trapped at every collision, and then either leaves or takes this step, on 15 sites a nm².", "collisions_per_site_and_s_at_10_Pa": [9000.0, 8200.0, 7500.0], "log10_chance_per_collision": {"rev-vdW-DF2": [-0.1, -0.2, -0.3], "r²SCAN+rVV10": [-0.1, -0.2, -0.3], "optB88-vdW": [0.0, -0.1, -0.2], "RPBE": [-3.0, -2.8, -2.7], "range": [3.0, 2.7, 2.5], "range_without_RPBE": [0.1, 0.1, 0.1]}}}, "in_rev-vdW-DF2": {"apart": {"HBr*": "no bond to the slab", "Br*": "Br to 1 Si", "H*": "H to 1 Si"}, "along_the_path": {"before": {"eV_against_the_top_on_the_structures_mesh": -0.01, "parting_Br1–H2_Å": 1.51, "bonded": "no bond to the slab"}, "top": {"eV_against_the_top_on_the_structures_mesh": 0.0, "parting_Br1–H2_Å": 1.59, "bonded": "no bond to the slab"}, "after": {"eV_against_the_top_on_the_structures_mesh": -1.8, "parting_Br1–H2_Å": 4.6, "bonded": "Br to 1 Si; H to 1 Si"}}, "at_the_top": {"bonds_to_the_slab_Å": "none, and the nearest contact is 1.97 Å", "own_bonds_Å": {"Br1–H2": 1.59}, "bader_charge_e": -0.22, "bader_charges_e": {"Br1": -0.3, "H2": 0.07}, "work_function_eV": {"clean": 4.63, "with_it": 5.03}, "largest_move_of_a_slab_atom_Å": 0.1, "wavenumbers_cm-1": "49i 21 44 500 597 907", "structure_Å": "Br1 0.00 0.00 2.67; H2 0.82 -1.00 1.74"}}, "notes": ["No barrier was sought between the gas and its adsorbed state."], "run_times": ["a search for a fragment's poses with the learned potential PET-MAD (86 atoms): 122 s on 16 vCPUs (AMD EPYC).", "a search for a step's saddles with the learned potential PET-MAD (86 atoms): 1,081 s on 16 vCPUs (AMD EPYC).", "rev-vdW-DF2 search for a saddle and its ends in our DFT code, with the learned potential PET-MAD choosing the steps, 2 runs (86 atoms): 302 to 595 s each on 16 vCPUs (AMD EPYC).", "rev-vdW-DF2 relaxation of a slab in our DFT code (84 atoms): 26 s on 16 vCPUs (AMD EPYC).", "rev-vdW-DF2 single point on a slab in our DFT code, with a search for lower electronic states, 3 runs (84 to 86 atoms): 16 to 344 s each on 16 vCPUs (AMD EPYC, Intel Xeon).", "r²SCAN+rVV10 single point on a slab in our DFT code, with a search for lower electronic states, 2 runs (84 to 86 atoms): 82 to 109 s each on 16 vCPUs (AMD EPYC).", "optB88-vdW single point on a slab in our DFT code, with a search for lower electronic states, 2 runs (84 to 86 atoms): 29 to 110 s each on 16 vCPUs (AMD EPYC, Intel Xeon).", "RPBE single point on a slab in our DFT code, with a search for lower electronic states, 2 runs (84 to 86 atoms): 19 to 47 s each on 16 vCPUs (AMD EPYC).", "searches for saddles and their ends with a learned potential, and not DFT (86 atoms): 22 s on one shared H100.", "rev-vdW-DF2 force constants of an adsorbate by finite differences in our DFT code (86 atoms): 128 s on 16 vCPUs (AMD EPYC)."]}